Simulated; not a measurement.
{"formula": "TlZnPO4", "space_group": "P2_1", "property": "large polarons", "method": {"name": "r²SCAN, by Fröhlich's model and Feynman's solution of it, from the band masses, the Born charges and the vibrations at Γ", "program": "dft", "known_error": "In our tests on six simple semiconductors and halides, the electrons' coupling lay within 20% of the value that follows from measurements in five (listed by Devreese, arXiv:cond-mat/0004497) and was half of it in CuCl (whose measured phonon we took from memory), and holes, edges of d or f bands and compounds of Pb, Bi or Po weren't tested."}, "notes": ["Spin–orbit coupling is left out. Where an edge is made of the levels of Tl, other than s levels, it can change that carrier's mass severalfold, and the other values change with the mass.", "Masses are in electron masses, at the polar phonons' energy from each band edge, and α is the Fröhlich coupling. The model leaves out short-range forces, which can trap a carrier whatever its α.", "Here k is in the reciprocal vectors of the cell that is given.", "The remaining notes are on the crystal's structure and ground state.", "The gap in r²SCAN is typically 20 to 30% too narrow, by our tests.", "With spin–orbit coupling a gap in r²SCAN is usually too narrow, so it needn't be nearer the real one than the gap without."], "structure": {"cell": {"a": 8.756, "b": 5.48, "c": 8.774, "beta": 90.91}, "sites": [["Tl", "2a", 0.0022, 0, 0.1888], ["Tl", "2a", 0.4953, 0.5201, 0.6809], ["Zn", "2a", 0.1731, 0.0118, 0.5975], ["Zn", "2a", 0.3286, 0.4863, 0.0742], ["P", "2a", 0.1912, 0.5118, 0.4005], ["P", "2a", 0.3072, 0.9891, 0.9316], ["O", "2a", 0.0321, 0.492, 0.3234], ["O", "2a", 0.2012, 0.3554, 0.5464], ["O", "2a", 0.2191, 0.7803, 0.0105], ["O", "2a", 0.2199, 0.23, 0.9583], ["O", "2a", 0.2264, 0.7809, 0.44], ["O", "2a", 0.3128, 0.4193, 0.2887], ["O", "2a", 0.3206, 0.9357, 0.7601], ["O", "2a", 0.467, 0.0111, 0.0063]], "relaxed_in": "r²SCAN", "starting_structure": "a calculated one from the Materials Project"}, "values": {"electron_frohlich_coupling": 4.32, "electron_polaron_binding_meV": 149, "electron_polaron_mass_m_e": 2.1, "hole_frohlich_coupling": 12.5, "hole_polaron_binding_meV": null, "hole_polaron_mass_m_e": null, "mean_longitudinal_polar_phonon_meV": 32}, "ground_state": {"method": "r²SCAN", "program": "dft", "energy_above_hull_meV_per_atom": 0, "magnetic_order": "none"}, "notes_on_the_results": {"notes": ["ε∞ is 3.28 and ε₀ is 12.6, and 1/ε∞ − 1/ε₀, as a mean over directions, is 0.225. The longitudinal polar modes that screen most lie between 10 and 134 meV. One mean stands for them only roughly.", "Electrons, at a point near k = (0.23, 0, −0.01): the conductivity mass is 0.71, and α uses ⟨√m⟩² = 0.71. Summed over the polar modes, α is 4.32, and with a mean phonon of 32 meV the length √(ħ/2mω) is 12.9 Å. The polaron is bound by 149 meV, and its mass is 2.1. Another valley at the zone-boundary point k = (0, 0.5, 0.5), 0.13 eV further from the gap, is left out.", "Holes, at a point near k = (0.37, 0.38, −0.46): the conductivity mass is 5.3, and α uses ⟨√m⟩² = 6.0. Summed over the polar modes, α is 12.55, and with a mean phonon of 32 meV the length √(ħ/2mω) is 4.5 Å. The polaron is bound by 630 meV, and its mass is 3600. With the band's anisotropy, the coupling adds to the polaron's mass, to first order, as α = 17.59 would in a round band. By direction and band, the masses run from about 1.9 to 41 or more, so one mass stands for them only roughly. The polaron's binding and mass count as no value, since so strongly coupled a carrier may well trap itself and hop, which a large polaron's model doesn't describe. Another valley at a point near k = (0.24, 0, 0.18), 0.06 eV further from the gap, is left out.", "Each band within 0.12 eV of an edge is calculated out to 0.4 Å⁻¹ from it, and interpolated smoothly between the calculated directions. The conductivity mass is from the carriers' mean squared speed in those bands, by Boltzmann's weights. Their kT is set to two fifths of the phonons' energy, so that a parabolic band's current would be carried at that energy.", "For the coupling and the range of masses, a band is taken as a parabola in each direction, which understates α and the polaron's mass where it flattens further out. Where it doesn't reach the phonons' energy, the parabola is fitted where it comes nearest to that, and is rough. In the coupling, a split-off band counts by its Boltzmann factor at 300 K, or is left out if it's over 0.04 eV away and flat in some direction. A polaron's mass is the conductivity mass times the factor that Feynman's whole solution gives for the ellipsoid that best fits its band."]}, "run_times": {"this_property": ["r²SCAN DFPT Γ-point phonons, permittivity and Born charges with their ground state (28 atoms, 24 k-points, further k-points of its own for the field's response): 2.2 min on 16 vCPUs (Intel Xeon).", "r²SCAN single point with band energies, 5 runs (28 atoms, 24 k-points): from 13 s (bands at 11 k-points) to 2.6 min (bands at 393 k-points) on 16 vCPUs (Intel Xeon), summing to 4.8 min.", "r²SCAN single point with band energies, 4 runs (28 atoms, 24 k-points): from 22 s (bands at 1 k-point) to 39 s (bands at 8 k-points) on 4 vCPUs (Intel Xeon), summing to 2.1 min.", "Together these used 2.0 vCPU-hours."]}}